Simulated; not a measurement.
{"formula": "NiCuSi", "space_group": "P2_1/m", "property": "plasma frequency and Fermi velocity", "method": {"name": "r²SCAN", "program": "The DFT code and BoltzTraP2 26.3.1", "known_error": "In our tests on 28 metals, its plasma frequencies missed the measured ones by 13% in the median and were mostly too high, most of all in the magnets Fe and FeSn, at 1.7 and 2.6 times the measured."}, "notes": ["BoltzTraP2 interpolated the bands from 803 irreducible k-points. The sums over the Fermi surface are at 300 K, without spin–orbit coupling. The plasma frequency is Drude's, unscreened. All electrons are taken to have one mean free path λ, which isn't calculated. Correlations that make electrons heavier are left out."], "values": {"plasma_frequency_eV": 5.93, "rms_fermi_velocity_1e5_m_per_s": 6.53, "resistivity_times_mean_free_path_1e-16_ohm_m2": 9.8, "lowest_plasma_frequency_eV": 5.23, "highest_plasma_frequency_eV": 6.46, "resistivity_times_mean_free_path_along_best_axis_1e-16_ohm_m2": 8.83, "resistivity_times_mean_free_path_along_worst_axis_1e-16_ohm_m2": 11.8}, "structure": {"cell": {"a": 3.666, "b": 3.521, "c": 5.543, "beta": 100.43}, "sites": [["Ni", "2e", 0.2478, 0.25, 0.0007], ["Cu", "2e", 0.6585, 0.25, 0.6603], ["Si", "2e", 0.8211, 0.25, 0.2707]], "relaxed_in": "r²SCAN", "starting_structure": "a calculated one from the Alexandria database"}, "ground_state": {"method": "r²SCAN", "program": "dft", "energy_above_hull_meV_per_atom": 98, "magnetic_order": "none"}, "notes_on_the_results": {"notes": ["The plasma frequency is 6.46 eV at 16° from [10−1], 6.02 along b and 5.23 at 7° from [101], with a root mean square of 5.93. On their own k-mesh, these sums have 0.37 states per eV and atom at the Fermi level.", "The resistivity times λ is 8.83 × 10⁻¹⁶ Ω m² at 15° from [10−1], 9.24 along b and 11.8 at 9° from [101], with a harmonic mean of 9.80."]}, "run_times": {"this_property": ["r²SCAN single point with band energies, 2 runs (6 atoms, 648 k-points): 21 s (bands at 297 k-points) and 22 s (bands at 320 k-points) on 4 vCPUs (Intel Xeon).", "r²SCAN single point with band energies (6 atoms, 648 k-points, bands at 803 k-points): 15 s on 16 vCPUs (Intel Xeon).", "BoltzTraP2, band interpolation and Boltzmann transport, 2 runs (6 atoms, 5 bands): 8 s (297 irreducible k-points) and 9 s (803 irreducible k-points) on 4 vCPUs (AMD EPYC).", "Together these used 8.0 vCPU-minutes."]}}